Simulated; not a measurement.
{"formula": "Sr2UAmO6", "space_group": "P2_1/c", "property": "magnetic ground state among collinear orders", "method": {"name": "r²SCAN+U (U = 1 eV on uranium)", "program": "dft", "known_error": "On oxides and halides of Ce and uranium we have tested it on only two measured magnets, which are too few to give its error."}, "notes": ["The moments are spins alone, and a site's is that within a sphere whose radius is about 0.4 of its atom's shortest bond.", "A label such as O1 counts that element's sites, in the structure's order.", "The values with spin–orbit coupling rest on a further run, with no atom moved and the spins started along c. All the others leave it out. A small change in an actinide's spin doesn't show that the coupling matters little.", "Nearly all the compounds of Am from which the hull is built are copies of like elements' compounds, so a missing competing phase is likelier than usual.", "A partly filled 5f shell has several states in r²SCAN, and a calculation can end in one that is up to 0.1 eV per atom above the lowest, with another gap and another ranking of the magnetic orders. In our tests against measurement, r²SCAN bound trivalent americium too weakly, by about 0.8 eV for each Am atom, and tetravalent by 0.4. So it can make americium divalent where it really isn't.", "r²SCAN puts the filled 5f levels of americium too high and the empty ones too low, so the real gap may be much wider than r²SCAN's, as it was by 1.5 to 2 eV in our tests of three dioxides.", "The ground state's two gaps alone don't show whether spin–orbit coupling has inverted the bands.", "With spin–orbit coupling a gap in r²SCAN+U is usually too narrow, unless the bands are inverted, so it needn't be nearer the real one than the gap without."], "caution": "Some of these results are doubtful; see the notes after them.", "structure": {"cell": {"a": 6.02, "b": 6.167, "c": 10.484, "beta": 125.22}, "sites": [["Sr", "4e", 0.2648, 0.0465, 0.7519], ["U", "2a", 0, 0, 0], ["Am", "2d", 0.5, 0, 0.5], ["O", "4e", 0.1306, 0.0502, 0.2397], ["O", "4e", 0.2564, 0.7138, 0.0652], ["O", "4e", 0.3397, 0.1924, 0.0527]], "relaxed_in": "r²SCAN+U (U = 1 eV on uranium)", "starting_structure": "a guess, made by putting other elements into another crystal's structure, with its cell estimated from like compounds, by learned potentials and a fit to DFT's volumes"}, "values": {"magnetic_order": "ferromagnetic", "kind_of_order_is_decided_in_this_method": true, "net_moment_μB_per_formula_unit": 7.0, "magnetisation_T": 0.51, "site_moments_μB": {"U": 0.95, "Am": 5.36, "O1": -0.04, "O2": -0.04, "O3": -0.04}, "with_spin_orbit": {"sizes_of_spin_moments_μB": {"U": 0.89, "Am": 5.18}, "net_spin_moment_μB_per_formula_unit": 6.78}, "without_it_on_the_same_k_points": {"sizes_of_spin_moments_μB": {"U": 0.95, "Am": 5.36}, "net_spin_moment_μB_per_formula_unit": 7.0}, "list_of_orders": [{"order": "parallel spins", "energy_meV_per_magnetic_atom": 0}, {"order": "spins opposed in half of the Am–U pairs at 4.28 Å, none at 4.31 Å and none of the U–U pairs at 6.17 Å", "energy_meV_per_magnetic_atom": 2.2}, {"order": "spins opposed in 1/4 of the Am–U pairs at 4.28 Å, 1/4 at 4.31 Å and none of the U–U pairs at 6.17 Å", "energy_meV_per_magnetic_atom": 3.7}, {"order": "Am opposed to U (spins opposed in all of the Am–U pairs at 4.28 Å, all at 4.31 Å and none of the U–U pairs at 6.17 Å)", "energy_meV_per_magnetic_atom": 14.1}]}, "ground_state": {"method": "r²SCAN+U", "program": "dft", "energy_above_hull_meV_per_atom": 0}, "notes_on_the_results": {"notes": ["By their coarse meshes of k-points, the list's energies can be several meV off.", "The moments on uranium and americium are the spins alone, without the orbital moment, which opposes the spin and is usually as large or larger. The real moments on uranium and americium, and their order, may be quite different, or they may vanish.", "The pairs that O bridges at over 140° are Am–O–U at 4.28 Å (142°) and 4.31 Å (144 to 148°).", "This is the lowest state found from 16 collinear starts. The list's distances and energies, per U or Am atom, are from rougher runs with fewer k-points, on the structure relaxed from parallel spins. With the full k-points, and relaxed only where that promised a gain, the best other state of short period (spins opposed in all of the Am–U pairs at 4.28 Å, none at 4.31 Å and none of U–U at 6.17 Å) lies 4.3 meV per U or Am atom higher. An order that turns over less often, as with two layers up and two down, or unevenly, as with one spin in four, lies closer to parallel spins, at +2.2 meV per U or Am atom with the full k-points, but isn't counted as the best other state. At least one more order whose period is longer than the shortest in its direction lies closer too, and isn't counted either. The list leaves out further states, from +4.3 up.", "The electrons with a U may settle in several states, and this is the lowest that a search found in this cell."]}}